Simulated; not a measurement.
{"formula": "RbAgUTe3", "space_group": "Cmcm", "property": "orbital make-up of the electronic states", "method": {"name": "r²SCAN+rVV10, with Löwdin's projections of the states", "program": "our DFT code", "known_error": "In our tests on 61 crystals, our DFT code and VASP agreed within 0.05 eV on a centre and 1 point on a share nine times in ten, but another choice of orbitals often changes a share by 10 to 60% of itself, and typically moves a centre by 0.1 eV, or by 0.3 for an early metal's d and 0.7 for a metal's p."}, "notes": ["Our DFT code projects the states on free atoms' orbitals, made orthogonal by Löwdin's method, and our own script averages over energy, so counts and shares are approximate.", "A shell's centre is the mean energy of the middle 80% of its filled states, over all its element's atoms, and its marks are the means around their 10% and 90% points. Its count includes its share of the bonds, so a formally empty shell has one too.", "Energies are from the valence-band top, and states are counted down to −12 eV, or −17 for Rb 4p, U 6d, Te 5s and Te 5p. A shell may have gaps between its marks, so its centre is a mean and needn't be a level. Weight in a distant band can pull a mark far out, and the centre too.", "In reality the 5f states of U are much changed by spin–orbit coupling and by correlation, which are left out, so their figures are only a rough guide.", "The shares of the highest filled and the lowest empty state are means over any states that are degenerate with them. Those within 0.3 eV can differ, since a flatter band nearby can outweigh that state.", "The rest of the states lies in shells that aren't named, such as most elements' outer s, or in no orbital, as between the atoms. Most metals' empty p shells aren't projected on, so their neighbours' counts and shares take in part of that weight.", "The d shell of U is wide enough to take in part of the neighbours' states, so its weight in the filled states can be too high.", "These states are calculated without spin–orbit coupling, which would split Rb 4p and Te 5p.", "The remaining notes are on the crystal's structure and ground state.", "A partly filled 5f shell has several states in r²SCAN, and a calculation can end in one that is up to 0.1 eV per atom above the lowest, with another gap and another ranking of the magnetic orders.", "The ground state's moments on uranium are the spins alone, without the orbital moments that spin–orbit coupling brings. The real moments on uranium, and their order, may be quite different, or they may vanish.", "With moments on an open 5f shell, the gap in r²SCAN+rVV10 was typically one to two thirds of HSE06's in our tests, both without spin–orbit coupling, which may narrow them.", "With spin–orbit coupling a gap in r²SCAN+rVV10 is usually too narrow, so it needn't be nearer the real one than the gap without.", "r²SCAN+rVV10 can choose the wrong magnetic order, or give one to a crystal that really has none."], "caution": "The crystal's structure or ground state is in some doubt; see the notes after the results.", "values": {"filled_shells": {"Rb 4p": {"electrons_per_atom": 6.0, "centre_eV": -11.16, "lower_mark_eV": -11.4, "upper_mark_eV": -10.6}, "Ag 4d": {"electrons_per_atom": 9.8, "centre_eV": -4.19, "lower_mark_eV": -4.6, "upper_mark_eV": -2.4}, "U 6d": {"electrons_per_atom": 2.5, "centre_eV": null, "lower_mark_eV": null, "upper_mark_eV": -1.2}, "U 5f": {"electrons_per_atom": 3.0, "centre_eV": -0.51, "lower_mark_eV": -1.5, "upper_mark_eV": -0.1}, "Te 5s": {"electrons_per_atom": 1.7, "centre_eV": -10.47, "lower_mark_eV": -11.2, "upper_mark_eV": -8.5}, "Te 5p": {"electrons_per_atom": 4.6, "centre_eV": -1.93, "lower_mark_eV": -4.0, "upper_mark_eV": -0.6}}, "shares_within_0.3_eV_of_the_valence_band_top_percent": {"U 5f": 77, "Te 5p": 19, "U 6d": 1, "Ag 4d": 1, "the rest": 1}, "shares_within_0.3_eV_of_the_conduction_band_bottom_percent": {"U 5f": 79, "Te 5p": 13, "U 6d": 4, "Ag 4d": 1, "Te 5s": 1, "the rest": 2}, "shares_of_the_highest_filled_state_percent": {"U 5f": 66, "Te 5p": 32, "Ag 4d": 1, "the rest": 1}, "shares_of_the_lowest_empty_state_percent": {"U 5f": 85, "Te 5p": 6, "U 6d": 6, "Ag 4d": 1, "the rest": 1}}, "structure": {"cell": {"a": 4.446, "b": 15.83, "c": 11.549}, "sites": [["Rb", "4c", 0, 0.2494, 0.25], ["Ag", "4c", 0, 0.5393, 0.25], ["U", "4a", 0, 0, 0], ["Te", "4c", 0, 0.9319, 0.25], ["Te", "8f", 0, 0.3679, 0.5473]], "relaxed_in": "r²SCAN+rVV10", "starting_structure": "a calculated one from the Open Quantum Materials Database"}, "ground_state": {"method": "r²SCAN+rVV10", "program": "our DFT code", "energy_above_hull_meV_per_atom": 0, "magnetic_order": "antiferromagnetic"}, "notes_on_the_results": {"notes": ["Part of U 6d lies far down, among the s bands, which pull its lower mark down to −10.1 eV, and can pull its centre too, which comes out at −3.14 eV, so neither is given as a value.", "The highest energy at which Rb 4p holds most of the states is −10.90 eV, with no empty range between that and the next filled states.", "The remaining notes are on the crystal's structure and ground state.", "The ground state's band edges weren't searched for again with spin–orbit coupling, so its gap with that may be too wide."]}, "run_times": {"this_property": ["Our DFT code, r²SCAN+rVV10 single point with density of states (24 atoms, 48 k-points, 245-point k-mesh for the density of states, spin-polarised): 21 min on 32 vCPUs (Intel Xeon)."]}}